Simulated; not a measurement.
{"formula": "NiZn2Al6", "space_group": "P-62m", "property": "electric field gradients and quadrupole couplings", "method": {"name": "r²SCAN", "program": "our DFT code", "known_error": "In our tests on 74 crystals, 83 quadrupole couplings of various elements lay typically 10% from the measured ones, and within 25% four times in five, though small ones can be far off."}, "notes": ["The gradients are for atoms at rest. Vzz is the tensor's principal value of largest size. A coupling is the size of eQVzz/h, for the isotope's tabulated quadrupole moment Q (Stone, IAEA, INDC(NDS)-0833, 2021). A site's number counts its element's sites in the structure's order.", "The gradient at Ni is less sure than the known error says. In our repeats of gradients over 0.3 × 10²¹ V/m² that passed our other checks, our DFT code's and VASP's sizes differed by over a quarter at 17 of 48 sites of Ni and 12 of 44 of Ir, against 4% of all others."], "caution": "Some of these results are doubtful; see the notes after them.", "structure": {"cell": {"a": 6.887, "c": 3.289}, "sites": [["Ni", "1a", 0, 0, 0], ["Zn", "2d", "1/3", "2/3", 0.5], ["Al", "3f", 0.3701, 0, 0], ["Al", "3g", 0.7391, 0, 0.5]], "relaxed_in": "r²SCAN", "starting_structure": "a calculated one from the Alexandria database"}, "values": {"sites": {"Ni": {"Vzz_1e21_V_per_m2": 2.1, "asymmetry": 0.0, "isotope": "61Ni", "quadrupole_coupling_size_MHz": 8.22, "highest_NQR_line_MHz": 4.11}, "Zn": {"Vzz_1e21_V_per_m2": 4.77, "asymmetry": 0.0, "isotope": "67Zn", "quadrupole_coupling_size_MHz": 14.1, "highest_NQR_line_MHz": 4.22}, "Al1": {"Vzz_1e21_V_per_m2": -2.0, "asymmetry": 0.33, "Vzz_axis": "at right angles to c (towards a neighbouring Ni)", "isotope": "27Al", "quadrupole_coupling_size_MHz": 7.09, "highest_NQR_line_MHz": 2.08}, "Al2": {"Vzz_1e21_V_per_m2": 0.5, "asymmetry": 0.78, "Vzz_axis": "along c", "isotope": "27Al", "quadrupole_coupling_size_MHz": 1.78, "highest_NQR_line_MHz": 0.488}}}, "ground_state": {"method": "r²SCAN", "program": "our DFT code", "energy_above_hull_meV_per_atom": 52, "magnetic_order": "none"}, "notes_on_the_results": {"notes": ["By Löwdin's projections, Al1's p orbital along the axis of Vzz holds 0.82 electrons, and the two across it 0.77 each on average; Al2's p orbital along the axis of Vzz holds 0.72 electrons, and the two across it 0.82 each on average. These counts move charge from anions to cations, so they compare only between sites with like neighbours, and to about 0.03 electron. In our tests an imbalance of under 0.2 electron followed the gradient poorly.", "At Ni and Zn, a coarser mesh of k-points may change the gradient by up to a quarter, or by 0.04 × 10²¹ V/m² where it is small."]}, "run_times": {"this_property": ["Our DFT code, r²SCAN single point with electric field gradients (9 atoms, 3,600 k-points): 15 s on 16 vCPUs (AMD EPYC).", "Our DFT code, r²SCAN single point with electric field gradients (9 atoms, 1,900 k-points): 24 s on 4 vCPUs (AMD EPYC).", "Our DFT code, r²SCAN single point (9 atoms, 735 k-points): 20 s on 4 vCPUs (Intel Xeon).", "Together these used 6.9 vCPU-minutes."]}}